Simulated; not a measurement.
{"formula": "Ti4Ta2Al3C3", "space_group": "C2/c", "property": "electric field gradients and quadrupole couplings", "method": {"name": "r²SCAN", "program": "dft", "known_error": "In our tests on 74 crystals, 83 quadrupole couplings of various elements lay typically 10% from the measured ones, and within 25% four times in five, though small ones can be far off."}, "notes": ["The gradients are for atoms at rest. Vzz is the tensor's principal value of largest size. A coupling is the size of eQVzz/h, for the isotope's tabulated quadrupole moment Q (Stone, IAEA, INDC(NDS)-0833, 2021). A site's number counts its element's sites in the structure's order.", "Spin–orbit coupling is left out, which can move the gradients at and beside Ta. In our tests it moved some heavy elements' by next to nothing, and Bi's in Bi₂Se₃ by over half."], "caution": "Some of these results are doubtful; see the notes after them.", "values": {"sites": {"Ti1": {"Vzz_1e21_V_per_m2": 1.9, "asymmetry": 0.19, "isotope": "49Ti", "quadrupole_coupling_size_MHz": 11.3, "highest_NQR_line_MHz": 2.42}, "Ti2": {"Vzz_1e21_V_per_m2": 1.89, "asymmetry": 0.21, "isotope": "49Ti", "quadrupole_coupling_size_MHz": 11.3, "highest_NQR_line_MHz": 2.41}, "Ta": {"Vzz_1e21_V_per_m2": 11.5, "asymmetry": 0.13, "isotope": "181Ta", "quadrupole_coupling_size_MHz": 884, "highest_NQR_line_MHz": 189}, "Al1": {"Vzz_1e21_V_per_m2": -4.27, "asymmetry": 0.03, "Vzz_axis": "at 38° to its shortest bond (to Ti)", "isotope": "27Al", "quadrupole_coupling_size_MHz": 15.1, "highest_NQR_line_MHz": 4.54}, "Al2": {"Vzz_1e21_V_per_m2": -4.27, "asymmetry": 0.03, "Vzz_axis": "at 38° to its shortest bond (to Ti)", "isotope": "27Al", "quadrupole_coupling_size_MHz": 15.1, "highest_NQR_line_MHz": 4.54}, "C1": {"Vzz_1e21_V_per_m2": -0.43, "asymmetry": 0.91}, "C2": {"Vzz_1e21_V_per_m2": 0.31, "asymmetry": 0.27}}}, "structure": {"cell": {"a": 9.193, "b": 5.306, "c": 14.066, "beta": 102.59}, "sites": [["Ti", "8f", 0.1119, 0.0813, 0.0858], ["Ti", "8f", 0.2205, 0.0844, 0.4142], ["Ta", "8f", 0.0553, 0.4157, 0.9126], ["Al", "4e", 0, 0.9232, 0.25], ["Al", "8f", 0.1696, 0.4138, 0.2496], ["C", "4c", 0.25, 0.25, 0], ["C", "8f", 0.0835, 0.2493, 0.5]], "relaxed_in": "r²SCAN", "starting_structure": "a calculated one from the Open Quantum Materials Database"}, "ground_state": {"method": "r²SCAN", "program": "dft", "energy_above_hull_meV_per_atom": 0, "magnetic_order": "none"}, "notes_on_the_results": {"notes": ["By Löwdin's projections, Al1's p orbital along the axis of Vzz holds 1.03 electrons, and the two across it 0.69 each on average; Al2's p orbital along the axis of Vzz holds 1.03 electrons, and the two across it 0.69 each on average. These counts move charge from anions to cations, so they compare only between sites with like neighbours, and to about 0.03 electron. In our tests such counts followed large changes of a gradient, but not always those of about 10%.", "At Ti1, Ti2, Ta, C1 and C2, a coarser mesh of k-points may change the gradient by up to a quarter, or by 0.04 × 10²¹ V/m² where it is small.", "Where the asymmetry is near 1, Vzz's sign and axis say little."]}, "run_times": {"this_property": ["r²SCAN single point with electric field gradients, 2 runs (24 atoms): 18 s (288 k-points) and 33 s (576 k-points) on 16 vCPUs (AMD EPYC).", "r²SCAN single point (24 atoms, 288 k-points): 28 s on 16 vCPUs (AMD EPYC).", "Together these used 21 vCPU-minutes."]}}